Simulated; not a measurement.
{"fragment": "SiH3SiH2", "formula": "Si2H5", "covered_by": "O*, 9 in the cell, or 7.3 a nm²", "face": "tetragonal MoSi₂(112)", "about": "Part of a network of reactions for the thermal atomic layer deposition of MoSi2 on itself. The slab was cut from the crystal at rev-vdW-DF2's lattice (a = 3.215, c = 7.867 Å), and is 8.3 Å thick, with its lowest 57% of atoms held and Si outermost. In rev-vdW-DF2 it had the lowest surface energy of 19 endings of 9 low-index faces that aren't polar, each in its smallest cell, at chemical potentials midway between those of the film's equilibria with its two neighbouring solids. In rev-vdW-DF2's tests of this slab with Cl, CO and an adatom, a finer k-mesh than the energies' moved an energy of adsorption by up to 0.02 eV (1.8%), a wider cell (where the site was the same) by 0.03 eV (2.3%), and more held layers by 0.09 eV (7.4%), where the percentages are of those energies' mean size. Its outer atoms shift off their symmetric places, in patterns that lie within 0.02 eV a cell of one another. The film is taken to be this form of the crystal, though it may grow in another, or be amorphous.", "method": "Plane-wave PAW DFT in our DFT code. rev-vdW-DF2 made the structures and vibrations, from starts that learned potentials proposed, and r²SCAN+rVV10, optB88-vdW and RPBE are single points on those structures. optB88-vdW is close kin to rev-vdW-DF2, so their agreement shows little. RPBE has no dispersion, so it binds large fragments too weakly, to the slab and to each other. A star marks what is adsorbed. Energies are electronic, with no zero-point energy unless they say so. PET-MAD ran with D3 dispersion. The slab is Mo24Si60, with its lowest 48 atoms held, in a cell of 1.24 nm² by 27.5 Å, with a dipole correction. Its k-mesh is 2×2 shifted for structures and 3×3 for energies, which are extrapolated from a Gaussian smearing of 0.2 eV. Each energy had a search for lower electronic states. rev-vdW-DF2's also tested for a magnet, and the other methods have spin only where it found one. In a bond or a structure the slab's atoms are marked (s) and the layer's (l), and z is from the slab's highest atom under the layer alone. Atoms count as bonded within 1.22 times the sum of their covalent radii plus 0.1 Å, and hollows of different stacking aren't told apart. Wavenumbers are with the slab held still, so by the reduced mass the stretch of a bond to one of its atoms is too low, by up to about half where that atom is much the lighter. The layer is held still too, so the stretch of a heavy atom's bond to one of its light atoms can be several times too low. The layer's copies are spectators, and whatever the equation names is added to them. Every structure has that same count, which stay whole on the slab but are arranged anew, and its energy is taken against the layer alone, as its own search arranged it, which needn't be the lowest way. What is added can squeeze the spectators into the rest of a small cell, which can cost more than on a wide face at this coverage. Only a metal atom that is added, bare or in a complex, may bond to spectators, and not if one of its ligands is their like. Any other bond to one counts as another species, and so as another step. Whether such a layer would form, or last at a process's temperature, isn't tested here.", "the_layer_alone_in_rev-vdW-DF2": {"copies_by_their_bonds": {"O to 1 Mo and 2 Si": 5, "O to 2 Si": 4}, "it_rebuilds_the_face": "It moves atoms of the slab by up to about 1.4 Å."}, "known_errors": ["Against 9 binding energies of H, O and small molecules on Ru, Rh and Ir, derived from measurements, the mean absolute error was 0.33 eV (29% of the mean size) in rev-vdW-DF2, 0.49 (43%) in r²SCAN+rVV10, 0.33 (29%) in optB88-vdW and 0.29 (25%) in RPBE. In rev-vdW-DF2, all of them were too strong. RPBE's error is mostly that of NH₃ and two alkanes, which it binds too weakly or not at all. In rev-vdW-DF2, 7 differences between them of over 0.2 eV (0.61 on average) were 25% off, and 100% had the right sign. So rev-vdW-DF2 missed our pass mark (0.2 eV and 25%, with differences under 50% off and 85% right in sign). Trends between faces are barely tested. No measured case had a halogen, a precursor or a large ligand, or was on Mo or a compound.", "That check is of clean faces. Among spectators only two values were checked, water's binding among O on Ru and CO's barrier to burning among O on Rh (with 0.44 of a layer, against the measured 0.5), and the mean absolute error was 0.18 eV (20% of the mean size) in rev-vdW-DF2, 0.33 (37%) in r²SCAN+rVV10, 0.18 (21%) in optB88-vdW and 0.27 (30%) in RPBE. These are too few for a pass.", "A lower arrangement may exist. A fragment that is no step's reactant has seldom had such a start.", "Of 161 random states and tops on covered faces, a search twice as long from another seed found one lower by over 0.1 eV for 29 (18%), by 1.12 eV at most, and only a higher one for 25. It found one for 1 of the 2 that had none.", "In 14 random cases with no spin in the narrower cells, VASP's r²SCAN+rVV10 gave the saddles' heights over their two ends within 0.008 eV of this program's on average (1.0% of their mean size), and 0.04 eV at worst."], "search": "The learned potential PET-MAD relaxed 68 starts, and then 32 changes to the lowest. Some were set aside, as it bonded to a spectator (8 starts); it broke up (3 starts). Another learned potential relaxed the lowest again. DFT relaxed 6 of the proposed structures. The given state is from one that was taken from the path of a step.", "reaction": "2 SiH4(g) → SiH3SiH2* + 1.5 H2(g)", "its_energy_eV": {"covered": {"rev-vdW-DF2": -0.87, "r²SCAN+rVV10": -0.85, "optB88-vdW": -0.92, "RPBE": -0.26, "range": "0.66 eV, 91% of their mean size (0.07 eV without RPBE)", "signs": "agree"}, "clean": {"rev-vdW-DF2": -0.91, "r²SCAN+rVV10": -0.96, "optB88-vdW": -0.94, "RPBE": -0.37}}, "rise_from_the_clean_face_eV": {"rev-vdW-DF2": 0.04, "r²SCAN+rVV10": 0.11, "optB88-vdW": 0.01, "RPBE": 0.11, "range": "0.10 eV, of values near zero (0.10 eV without RPBE)", "signs": "too near zero to tell"}, "in_rev-vdW-DF2": {"bonded": "Si to 1 Si", "bonded_on_the_clean_face": "Si to 1 Si", "bonds_to_the_slab_Å": {"Si1–Si(s)": [2.36]}, "own_bonds_Å": {"Si1–H2": 1.5, "Si1–H3": 1.5, "Si1–Si4": 2.34, "Si4–H5": 1.5, "Si4–H6": 1.49, "Si4–H7": 1.5}, "bader_charge_e": 0.13, "bader_charges_e": {"Si1": 1.35, "H2": -0.63, "H3": -0.62, "Si4": 1.96, "H5": -0.64, "H6": -0.64, "H7": -0.64}, "work_function_eV": {"the_layer_alone": 5.32, "with_it": 5.24}, "wavenumbers_cm-1": "37 65 77 87 173 271 341 419 471 490 638 650 837 882 912 914 2127 2131 2139 2149 2157", "to_the_nearest_spectators_Å": ["H7–O(l) 3.23", "Si1–O(l) 3.69", "Si4–O(l) 3.83"], "structure_Å": "Si1 0.00 0.00 1.89; H2 0.71 1.23 2.35; H3 -1.43 0.07 2.31; Si4 1.08 -1.93 2.67; H5 2.51 -1.83 2.24; H6 1.03 -2.09 4.15; H7 0.47 -3.13 2.02; Si(s) 0.13 -0.16 -0.46; O(l) -0.94 -5.74 0.74; O(l) -1.36 3.31 1.02; O(l) 3.56 -4.12 0.74"}, "notes_on_the_results": {"doubts": ["SiH3SiH2*, with the layer, moves an atom of the slab by about 1.49 Å, so it doesn't simply lie on the face as that was cut."]}, "run_times": ["a search for a fragment's layers with the learned potential PET-MAD (105 atoms): 2,355 s on 16 vCPUs (AMD EPYC).", "anneals by molecular dynamics, and relaxations with a learned potential, and not DFT (93 atoms): 99 s on one shared H100.", "relaxations with a learned potential, and not DFT, 2 runs (93 to 100 atoms): 1 s each on one shared H100.", "rev-vdW-DF2 relaxation of a slab in our DFT code, 11 runs (93 to 100 atoms): 51 to 647 s each on 16 vCPUs (AMD EPYC, Intel Xeon).", "rev-vdW-DF2 single point on a slab in our DFT code, with a search for lower electronic states, 6 runs (93 to 100 atoms): 19 to 808 s each on 16 vCPUs (AMD EPYC, Intel Xeon).", "a search for a fragment's poses with the learned potential PET-MAD (91 atoms): 142 s on 16 vCPUs (AMD EPYC).", "a search for a fragment's poses among spectators with the learned potential PET-MAD (100 atoms): 579 s on 16 vCPUs (Intel Xeon).", "r²SCAN+rVV10 single point on a slab in our DFT code, with a search for lower electronic states, 3 runs (93 to 100 atoms): 132 to 439 s each on 16 vCPUs (AMD EPYC, Intel Xeon).", "optB88-vdW single point on a slab in our DFT code, with a search for lower electronic states, 3 runs (93 to 100 atoms): 40 to 248 s each on 16 vCPUs (AMD EPYC, Intel Xeon).", "RPBE single point on a slab in our DFT code, with a search for lower electronic states, 3 runs (93 to 100 atoms): 35 to 91 s each on 16 vCPUs (AMD EPYC, Intel Xeon).", "rev-vdW-DF2 force constants of an adsorbate by finite differences in our DFT code, 2 runs (100 atoms): 262 to 273 s each on 16 vCPUs (AMD EPYC)."]}